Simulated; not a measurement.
{"formula": "Sr2ZrVO6", "space_group": "P2_1/c", "property": "relaxed structure and formation energy", "method": {"name": "r²SCAN+U (U = 1 eV on V)", "program": "dft", "known_error": "On oxides and halides with a U in our tests, it missed measured formation enthalpies by 0.03 eV per atom and volumes by 1% on average. Its competing phases and elements may have used any of our builds. Put on one zero, their energies agreed within 0.13 meV per atom in nine of ten, but about one magnetic run in fifty ended in another state."}, "notes": ["A learned potential took the relaxation's first steps, and DFT finished it. No distortion of lower symmetry was looked for, except any that an order of spins or orbitals brings, so the crystal may be unstable against one.", "The hull is built from a list of measured and predicted phases of these elements, in the same method. Most of those were relaxed by a learned potential and then loosely by DFT, which in a few left the potential's cell as it was.", "The energies of the metals with a U, and of O₂, F₂ and Cl₂, each have a shift that is fitted to measured formation enthalpies.", "A label such as O1 counts that element's sites, in the structure's order.", "In our tests on six oxides and oxyhalides of Ti or V with one d electron, the gap in r²SCAN with a U was 0.1 to 0.7 eV too narrow in three, but about 0.8 too wide in the three whose measured gaps are only 0.1 to 0.2 eV.", "r²SCAN+U can choose the wrong magnetic order, or give one to a crystal that really has none.", "A U can give moments to a compound with one d electron that really has none, as it does the metal SrVO₃, and VO₂, whose ions really pair."], "caution": "Some of these results are doubtful; see the notes after them.", "structure": {"cell": {"a": 5.639, "b": 5.61, "c": 9.804, "beta": 125.07}, "sites": [["Sr", "4e", 0.2483, 0.0119, 0.7497], ["Zr", "2a", 0, 0, 0], ["V", "2d", 0.5, 0, 0.5], ["O", "4e", 0.211, 0.2221, 0.4759], ["O", "4e", 0.2631, 0.7429, 0.4775], ["O", "4e", 0.3015, 0.0043, 0.2564]], "relaxed_in": "r²SCAN+U (U = 1 eV on V)", "before_relaxation": {"source": "a calculated one from the Alexandria database", "space_group": "P2_1/c", "cell": {"a": 5.707, "b": 5.683, "c": 9.927, "beta": 125.08}, "sites": [["Sr", "4e", 0.2476, 0.0164, 0.7498], ["Zr", "2a", 0, 0, 0], ["V", "2d", 0.5, 0, 0.5], ["O", "4e", 0.2029, 0.2181, 0.4724], ["O", "4e", 0.2634, 0.7379, 0.4741], ["O", "4e", 0.3077, 0.0071, 0.2561]]}}, "values": {"formation_energy_eV_per_atom": -3.295, "energy_above_hull_meV_per_atom": 21, "band_gap_eV": 0.77, "gap_is_direct": false, "least_direct_gap_eV": 0.83, "density_g_per_cm3": 5.41, "volume_Å3_per_atom": 12.69, "magnetic_order": "ferromagnetic", "kind_of_order_is_decided_in_this_method": true, "net_moment_μB_per_formula_unit": 1.0, "dimensions_of_bonding": 3, "is_polar": false, "nearest_neighbours_Å": {"V–O": 1.89, "Zr–O": 2.06, "Sr–O": 2.58}, "neighbours": {"Sr": "12 O at 2.58 to 3.12 Å [SrO₁₂ cuboctahedron]", "Zr": "6 O (2 at 2.06, 2 at 2.07 and 2 at 2.12 Å) [ZrO₆ octahedron]", "V": "6 O (2 at 1.89, 2 at 1.96 and 2 at 1.97 Å) [VO₆ octahedron]", "O1": "1 V at 1.96 Å, 1 Zr at 2.06 Å (V–O–Zr 165°) and 4 Sr at 2.60 to 3.12 Å", "O2": "1 V at 1.89 Å, 1 Zr at 2.12 Å (V–O–Zr 166°) and 4 Sr at 2.61 to 3.11 Å", "O3": "1 V at 1.97 Å, 1 Zr at 2.07 Å (V–O–Zr 165°) and 4 Sr at 2.58 to 3.07 Å"}, "shortest_distances_of_other_pairs_Å": {"Sr–Zr": 3.39, "Sr–V": 3.4, "Sr–Sr": 3.97, "Zr–V": 3.98}, "lowest_mixture_of_other_formulas": [{"formula": "SrZrO3", "space_group": "Pnma", "share_of_atoms": 0.5, "formation_energy_eV_per_atom": -3.681, "structure_is_from": "the Materials Project"}, {"formula": "SrVO3", "space_group": "Cmmm", "share_of_atoms": 0.5, "formation_energy_eV_per_atom": -2.951, "structure_is_by_analogy": true}], "energy_above_that_mixture_meV_per_atom": 21}, "notes_on_the_results": {"notes": ["Through its 12 O, Sr shares faces with 6 Sr, 4 Zr and 4 V, and corners with 12 Sr. Through its 6 O, Zr shares faces with 8 Sr, and corners with 6 V. Through its 6 O, V shares faces with 8 Sr, and corners with 6 Zr.", "The formation energy is relative to fcc Sr (ferromagnetic in r²SCAN, unlike the real metal; the moments lower that metal by about 8 meV per Sr atom), ω-Zr (not its usual form), V's fitted energy and O₂'s fitted energy.", "Another structure of this formula, one from the Materials Project in space group P2_1/m, lies 3 meV per atom below the crystal, which counts as a tie, and has nearly the same volume.", "Occupations of the d shells' natural orbitals, out of 1 for each spin, with U = 1 eV on V: V, majority 0.97, 0.36, 0.30, 0.24, 0.21 and minority 0.31, 0.29, 0.18, 0.17, 0.13.", "The electrons with a U may settle in several states, and this is the lowest that a search found in this cell.", "The band gap is indirect, from the zone-boundary point k = (0.5, 0, 0) to Γ. Both edges of the gap belong to the majority spin. The least direct gap within one spin lies at a point near k = (0.03, 0, 0.4). Here k is in the reciprocal axes of the conventional cell."]}, "run_times": {"relaxation_and_ground_state": ["The learned potential PET-OMat, first guess at the structure, which DFT may not use (20 atoms): 13 s on 4 vCPUs (AMD EPYC).", "r²SCAN+U single point, 5 runs (20 atoms): from 14 s (72 k-points, light settings) to 40 s (36 k-points, spin-polarised) on 4 vCPUs (AMD EPYC), summing to 2.1 min.", "r²SCAN+U single point, 16 runs (spin-polarised): from 10 s (20 atoms, 72 k-points, light settings) to 67 s (40 atoms, 96 k-points) on 16 vCPUs, summing to 7.8 min.", "r²SCAN+U search for the lowest filling of the orbitals, 2 runs (20 atoms, 12 k-points, spin-polarised, light settings): 22 s to 2.1 min each on 4 vCPUs (AMD EPYC).", "r²SCAN+U relaxation (20 atoms, 72 k-points, spin-polarised, 8 steps): 39 s on 16 vCPUs (AMD EPYC).", "r²SCAN+U single point with band energies, 3 runs (20 atoms, 192 k-points, spin-polarised): from 21 s (bands at 10 k-points) to 33 s (bands at 164 k-points) on 16 vCPUs (AMD EPYC), summing to 80 s.", "Together these used 2.9 vCPU-hours."]}}